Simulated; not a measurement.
{"formula": "Ni3PdO", "space_group": "Pm-3m", "property": "Bader charges", "method": {"name": "r²SCAN, with Bader's analysis of the density", "program": "our DFT code", "known_error": "In our tests on over 100 crystals, our DFT code's and VASP's mean charges of an element differed by 0.01 e in the median, and by about 0.3 e at most, in perchlorates, where our DFT code's match a calculation with all the electrons."}, "notes": ["A Bader charge is not an oxidation state: in a salt it's usually smaller, and in an alloy it also counts how the atoms share the space.", "Our own script averages the atoms' charges, and gives any maximum of the density on a bond between two like atoms of a non-metal or metalloid to those atoms.", "Electrons between the atoms, as in an electride, count as an atom's unless the density has a maximum there.", "The remaining notes are on the crystal's structure and ground state.", "r²SCAN can give a metal moments that are too large, or that the real one lacks, and can choose the wrong order."], "caution": "The crystal's structure or ground state is in some doubt; see the notes after the results.", "structure": {"cell": {"a": 3.813}, "sites": [["Ni", "3c", 0, 0.5, 0.5], ["Pd", "1a", 0, 0, 0], ["O", "1b", 0.5, 0.5, 0.5]], "relaxed_in": "r²SCAN", "starting_structure": "a calculated one from the Alexandria database"}, "values": {"mean_charges_e": {"Ni": 0.52, "Pd": -0.46, "O": -1.11}, "mean_basin_volumes_Å3": {"Ni": 10.3, "Pd": 17.2, "O": 7.5}}, "ground_state": {"method": "r²SCAN", "program": "our DFT code", "energy_above_hull_meV_per_atom": 259, "magnetic_order": "ferromagnetic", "kind_of_order_is_decided_in_this_method": false}, "notes_on_the_results": {"notes": ["The remaining notes are on the crystal's structure and ground state.", "The magnetic order is undecided, since the lowest states are too close to rank with confidence."]}, "run_times": {"this_property": ["Our DFT code, r²SCAN single point with Bader charges (5 atoms, 1,458 k-points, spin-polarised): 33 s on 4 vCPUs (AMD EPYC)."]}}